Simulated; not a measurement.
{"formula": "LaMn4S8", "space_group": "R-3m", "property": "magnetic moments under pressure", "method": {"name": "r²SCAN, from cells of slightly less and more volume with the shape and atoms relaxed, at 0 K", "program": "dft", "known_error": "In our tests of r²SCAN on three strongly magnetic metals, the net moment's fall with pressure was within 12% of the measured one in two of them, but three times too small in YFe₂, and in 29 crystals whose d ln m/d ln V was 1 or more, another meta-GGA found no magnetic order in half, and typically differed by a factor of two in the rest."}, "notes": ["The remaining notes are on the crystal's structure and ground state.", "Without a U, r²SCAN can turn an insulating sulfide or selenide with moments into a metal, as r²SCAN did GaV₄S₈ in our tests, though most such metals had no gap in HSE06 either.", "r²SCAN can give a metal moments that are too large, or that the real one lacks, and can choose the wrong order."], "caution": "The crystal's structure or ground state is in some doubt; see the notes after the results.", "structure": {"cell": {"a": 7.027, "c": 20.413}, "sites": [["La", "3a", 0, 0, 0], ["Mn", "3b", 0, 0, 0.5], ["Mn", "9d", 0.5, 0, 0.5], ["S", "6c", 0, 0, 0.2303], ["S", "18h", 0.1623, 0.8377, 0.1016]], "relaxed_in": "r²SCAN", "starting_structure": "a calculated one from the Alexandria database"}, "values": {"log_moment_slope_with_log_volume": 0.45, "hydrostatic_bulk_modulus_GPa": 47.1}, "ground_state": {"method": "r²SCAN", "program": "dft", "energy_above_hull_meV_per_atom": 85, "magnetic_order": "ferrimagnetic", "kind_of_order_is_decided_in_this_method": false}, "notes_on_the_results": {"notes": ["With 2% less and more volume (steps of 0.02 in ln V), and the shape and atoms relaxed, in the same magnetic order, the pressure changes by +0.97 and −0.91 GPa, which is a bulk modulus of 47.1 GPa. Each 1% of volume changes a by 0.29% and c by 0.42%.", "The integral of the spin density's size, which is 1.27 μB per atom, changes by −0.92% when squeezed and by +0.90% when stretched, so d ln m/d ln V is 0.45. The net moment changes by +0.042 and −0.027 μB per formula unit.", "The remaining notes are on the crystal's structure and ground state.", "The magnetic order is undecided, since the lowest states are too close to rank with confidence.", "The Mn ions lie on a symmetry axis and, by a rough count from the net moment, may have their d level partly filled, and no run started from a Jahn–Teller distortion that alternates from ion to ion. So r²SCAN could have missed a gap that needs such a distortion, or an order of the orbitals or charges."]}, "run_times": {"this_property": ["r²SCAN relaxation in a fixed cell, 5 runs (13 atoms, 7×7×7 k-mesh, spin-polarised): from 13 s (2 steps) to 47 s (4 steps) on 16 vCPUs, summing to 2.0 min."]}}